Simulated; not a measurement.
{"formula": "CuSO4", "space_group": "P-42c", "property": "electric field gradients and quadrupole couplings", "method": {"name": "r²SCAN+U (U = 3 eV on Cu)", "program": "dft", "known_error": "In our tests on 74 crystals, none a known magnet or with a U, 83 quadrupole couplings lay typically 10% from the measured ones, but small ones can be far off, and in four salts with nearly degenerate d orbitals Fe's Mössbauer splittings were mostly 1.6 to 3 times too large."}, "notes": ["The gradients are for atoms at rest. Vzz is the tensor's principal value of largest size. A coupling is the size of eQVzz/h, for the isotope's tabulated quadrupole moment Q (Stone, IAEA, INDC(NDS)-0833, 2021).", "The gradients are those of the magnetic state, whose order, uneven filling of the orbitals or slight distortion can give a site a gradient or an asymmetry that the structure's symmetry forbids. Where it makes a site's atoms differ, the largest is given. An NQR line leaves out the hyperfine field of that order, which would split it.", "The remaining notes are on the crystal's structure and ground state.", "In our tests on ten oxides and oxychlorides of divalent Cu, the gap in r²SCAN with a U missed measured ones by 0.4 eV on average, and was from 1.0 too narrow to 0.4 too wide.", "r²SCAN+U can choose the wrong magnetic order, or give one to a crystal that really has none."], "caution": "The crystal's structure or ground state is in some doubt; see the notes after the results.", "structure": {"cell": {"a": 4.929, "c": 6.359}, "sites": [["Cu", "2e", 0, 0, 0], ["S", "2b", 0.5, 0, 0.25], ["O", "8n", 0.1751, 0.3238, 0.6177]], "relaxed_in": "r²SCAN+U (U = 3 eV on Cu)", "starting_structure": "a calculated one from the Alexandria database"}, "values": {"sites": {"Cu": {"Vzz_1e21_V_per_m2": -20.8, "asymmetry": 0.0, "Vzz_axis": "along c", "isotope": "63Cu", "quadrupole_coupling_size_MHz": 111, "highest_NQR_line_MHz": 55.3}, "S": {"Vzz_1e21_V_per_m2": 1.97, "asymmetry": 0.36, "isotope": "33S", "quadrupole_coupling_size_MHz": 3.3, "highest_NQR_line_MHz": 1.69}, "O": {"Vzz_1e21_V_per_m2": 13.5, "asymmetry": 0.42, "isotope": "17O", "quadrupole_coupling_size_MHz": 8.37, "highest_NQR_line_MHz": 2.43}}}, "ground_state": {"method": "r²SCAN+U", "program": "dft", "energy_above_hull_meV_per_atom": 114, "magnetic_order": "antiferromagnetic"}, "notes_on_the_results": {"notes": ["By Löwdin's projections, Cu's d orbitals hold 9.24 electrons, and dxy + dx²−y² − (dxz + dyz)/2 − dz² is −0.70, with z along the axis of Vzz. These counts move charge from anions to cations, so they compare only between sites with like neighbours, and to about 0.03 electron. A positive imbalance makes Vzz more positive, but uneven p orbitals, which aren't counted, often outweigh it.", "The remaining notes are on the crystal's structure and ground state.", "The crystal's relaxation moved far from the starting structure.", "The crystal lies 114 meV per atom above another structure of this formula, a measured one (COD 9009830) in space group Pnma.", "The electrons with a U may settle in several states, and this is the lowest that a search found in this cell."]}, "run_times": {"this_property": ["r²SCAN+U single point with electric field gradients (12 atoms, 256 k-points, spin-polarised): 68 s on 4 vCPUs (Intel Xeon).", "r²SCAN+U single point (12 atoms, 256 k-points, spin-polarised): 69 s on 4 vCPUs (Intel Xeon).", "Together these used 9.1 vCPU-minutes."]}}